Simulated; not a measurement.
{"formula": "PdZr2S4", "space_group": "Cm", "property": "spin–orbit splittings at the band edges", "method": {"name": "r²SCAN with spin–orbit coupling", "program": "dft", "known_error": "In our tests on 11 semiconductors with no atom heavier than tellurium, r²SCAN's split-off energies were typically 5% under the measured ones (in Carrier and Wei, arXiv:cond-mat/0403409), while its gaps are usually too narrow, and its spin splittings have had only one test against measurement (Sakano et al., arXiv:1205.3005)."}, "notes": ["The bands, and so the gap, were made self-consistent with spin–orbit coupling, with no atom moved.", "Coordinates of k are in the reciprocal axes of the conventional cell."], "caution": "Some of these results are doubtful; see the notes after them.", "structure": {"cell": {"a": 13.867, "b": 3.749, "c": 6.446, "beta": 117.38}, "sites": [["Pd", "2a", 0, 0, 0], ["Zr", "2a", 0.1886, 0, 0.5173], ["Zr", "2a", 0.6691, 0, 0.0126], ["S", "2a", 0.0626, 0, 0.7158], ["S", "2a", 0.2952, 0, 0.2902], ["S", "2a", 0.5651, 0, 0.2605], ["S", "2a", 0.7988, 0, 0.8093]], "relaxed_in": "r²SCAN", "starting_structure": "a guess, made by putting other elements into another crystal's structure, and relaxing or resizing it with learned potentials"}, "values": {"r²SCAN_gap_without_the_coupling_eV": 0.64, "r²SCAN_gap_with_the_coupling_eV": 0.61, "valence_top_at": "near k = (0.02, 0.1, 0)", "conduction_bottom_at": "Γ", "valence_spin_splitting_meV": 69, "conduction_spin_splitting_meV": 0, "conduction_spin_splitting_coefficient_α_eV_Å": 0.13}, "ground_state": {"method": "r²SCAN", "program": "dft", "energy_above_hull_meV_per_atom": 15, "magnetic_order": "none"}, "notes_on_the_results": {"notes": ["r²SCAN's gap with the coupling, 0.61 eV, is well under HSE06's with spin–orbit coupling, 1.10, which can make the spin splittings many times too large.", "Without the coupling, neither edge is a threefold level that lies clear of the other bands, so no split-off energy is given.", "Spins at the valence edge: the band's two branches lie 69 meV apart. The edge lies 0.175 Å⁻¹ from Γ, where time reversal makes them meet, and 62 meV higher than the band there. The mean of the two branches is higher at the edge too, and without the coupling the edge already lies 0.16 Å⁻¹ from Γ. So it has been moved by something besides the splitting, and no linear coefficient describes it. Close to Γ the band's branches part by 2αk, with α of 0.62 eV Å along [0 1 0], 0.16 roughly along [1 0 −3], and next to nothing at right angles to both, which doesn't count as the edge's.", "Spins at the conduction edge: the band's two branches lie within 1 meV of each other. Near Γ they part by 2αk, with a linear coefficient α of 0.13 eV Å along [0 1 0], 0.09 roughly along [1 0 −3], and next to nothing at right angles to both. The spins turn the opposite way to k as k goes round the point, in Dresselhaus's pattern. Their component along any one axis makes up at most 66% of their squared length, with each direction of k weighted by its splitting squared. Rashba's pattern makes up 3% of the spins' squared length, with the same weights.", "The remaining notes are on the crystal's structure and ground state.", "At its size, the gap in r²SCAN is typically 20 to 40% too narrow, by our tests, and can be under half the real one."]}, "run_times": {"this_property": ["r²SCAN+SOC single point with band energies (7 atoms, 120 k-points, with a search for the band edges over many further k-points): 22 s on 16 vCPUs (AMD EPYC)."]}}